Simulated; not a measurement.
{"formula": "YAgCr2O8", "space_group": "I-4", "property": "band gap under pressure", "method": {"name": "r²SCAN, from cells of slightly less and more volume with the shape and atoms relaxed, at 0 K", "program": "dft", "known_error": "In our tests of r²SCAN on nine mostly stiff crystals without moments, the gap's dE/d ln V was on average 1.0 eV from the measured one and its dE/dP 7 meV per GPa, though a soft crystal's error per GPa can be many times that."}, "notes": ["The remaining notes are on the crystal's structure and ground state.", "The gap in r²SCAN is typically 20 to 30% too narrow, by our tests."], "values": {"gap_slope_with_pressure_meV_per_GPa": -18.7, "gap_slope_with_log_volume_eV": 1.95, "least_direct_gap_slope_with_log_volume_eV": 2.08, "hydrostatic_bulk_modulus_GPa": 105}, "structure": {"cell": {"a": 5.024, "c": 11.407}, "sites": [["Ag", "2a", 0, 0, 0], ["Y", "2c", 0, 0.5, 0.25], ["Cr", "2b", 0, 0, 0.5], ["Cr", "2d", 0, 0.5, 0.75], ["O", "8g", 0.12, 0.2427, 0.4178], ["O", "8g", 0.1363, 0.7453, 0.8254]], "relaxed_in": "r²SCAN", "starting_structure": "a calculated one, made by putting other elements into a structure from the Materials Project or the Crystallography Open Database and relaxing it with the learned potential PET-OMat"}, "ground_state": {"method": "r²SCAN", "program": "dft", "energy_above_hull_meV_per_atom": 7, "band_gap_eV": 1.44, "magnetic_order": "none"}, "notes_on_the_results": {"notes": ["With 2% less and more volume (steps of 0.02 in ln V), and the shape and atoms relaxed, the pressure changes by +2.21 and −1.98 GPa, which is a bulk modulus of 105 GPa. Each 1% of volume changes a by 0.31% and c by 0.37%.", "The r²SCAN gap changes by −38 meV when squeezed and by +40 meV when stretched, so dE/d ln V is 1.95 eV and dE/dP is −18.7 meV per GPa.", "The least direct gap changes by −41 meV when squeezed and by +43 meV when stretched, so its dE/d ln V is 2.08 eV and its dE/dP is −19.8 meV per GPa."]}, "run_times": {"this_property": ["r²SCAN relaxation in a fixed cell, 5 runs (12 atoms, 256 k-points): from 10 s (1 step) to 14 s (4 steps) on 16 vCPUs (AMD EPYC), summing to 60 s.", "r²SCAN single point with band energies, 3 runs (12 atoms, 75 k-points, bands at 26 k-points): 11 s each on 4 vCPUs (AMD EPYC), summing to 33 s.", "Together these used 18 vCPU-minutes."]}}